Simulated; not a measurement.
{"formula": "NaNO2", "space_group": "Imm2", "property": "large polarons", "method": {"name": "r²SCAN, by Fröhlich's model and Feynman's solution of it, from the band masses, the Born charges and the vibrations at Γ", "program": "dft", "known_error": "In our tests on six simple semiconductors and halides, the electrons' coupling lay within 20% of the value that follows from measurements in five (listed by Devreese, arXiv:cond-mat/0004497) and was half of it in CuCl (whose measured phonon we took from memory), and holes, edges of d or f bands and compounds of Pb, Bi or Po weren't tested."}, "notes": ["Masses are in electron masses, at the polar phonons' energy from each band edge, and α is the Fröhlich coupling. The model leaves out short-range forces, which can trap a carrier whatever its α.", "Here k is in the reciprocal vectors of the cell that is given.", "The remaining notes are on the crystal's structure and ground state.", "The gap in r²SCAN is typically 20 to 30% too narrow, by our tests."], "structure": {"cell": {"a": 3.489, "b": 5.388, "c": 5.515}, "sites": [["Na", "2a", 0, 0, 0], ["N", "2a", 0, 0, 0.464], ["O", "4d", 0, 0.196, 0.5876]], "relaxed_in": "r²SCAN", "starting_structure": "a measured one from the Crystallography Open Database"}, "values": {"electron_frohlich_coupling": 7.45, "electron_polaron_binding_meV": null, "electron_polaron_mass_m_e": null, "hole_frohlich_coupling": null, "hole_polaron_binding_meV": null, "hole_polaron_mass_m_e": null, "mean_longitudinal_polar_phonon_meV": 42}, "ground_state": {"method": "r²SCAN", "program": "dft", "energy_above_hull_meV_per_atom": 29, "magnetic_order": "none"}, "notes_on_the_results": {"notes": ["ε∞ is 2.19 and ε₀ is 4.54, and 1/ε∞ − 1/ε₀, as a mean over directions, is 0.237. The longitudinal polar modes that screen most lie between 29 and 163 meV. One mean stands for them only roughly.", "Electrons, at a point near k = (0.44, 0, 0): the conductivity mass is 2.8, and α uses ⟨√m⟩² = 2.9. Summed over the polar modes, α is 7.45, and with a mean phonon of 43 meV the length √(ħ/2mω) is 5.5 Å. The polaron is bound by 376 meV, and its mass is 91. The polaron's binding and mass count as no value, since so strongly coupled a carrier may well trap itself and hop, which a large polaron's model doesn't describe.", "Holes, at the zone-boundary point k = (0.5, 0.5, 0.5): the conductivity mass is 10, and α uses ⟨√m⟩² = 16. Summed over the polar modes, α is 17.31, and with a mean phonon of 41 meV the length √(ħ/2mω) is 2.4 Å. The polaron is bound by 1440 meV, and its mass is 28000. With the band's anisotropy, the coupling is taken to add to the polaron's mass as α = 19.78 would in a round band. By direction and band, the masses run from about 8.3 to 240 or more, so one mass stands for them only roughly. The polaron's binding and mass are unsure, since so strongly coupled a carrier may well trap itself and hop, which a large polaron's model doesn't describe. None of these numbers for the holes counts as a value, since their band is so far from a parabola that the fitted conductivity mass may be far too light."]}, "run_times": {"this_property": ["r²SCAN DFPT Γ-point phonons, permittivity and Born charges with their ground state (4 atoms, 180 k-points, further k-points of its own for the field's response): 15 s on 4 vCPUs (AMD EPYC).", "r²SCAN single point with band energies, 6 runs (4 atoms, 180 k-points): from 4 s (bands at 1 k-point) to 8 s (bands at 197 k-points) on 4 vCPUs (AMD EPYC), summing to 33 s.", "Together these used 3.2 vCPU-minutes."]}}